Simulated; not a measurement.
{"formula": "ScZrS", "space_group": "P4/nmm", "property": "orbital make-up of the electronic states", "method": {"name": "r²SCAN, with Löwdin's projections of the states", "program": "our DFT code", "known_error": "In our tests on 61 crystals, our DFT code and VASP agreed within 0.05 eV on a centre and 1 point on a share nine times in ten, but another choice of orbitals often changes a share by 10 to 60% of itself, and typically moves a centre by 0.1 eV, or by 0.3 for an early metal's d and 0.7 for a metal's p."}, "notes": ["Our DFT code projects the states on free atoms' orbitals, made orthogonal by Löwdin's method, and our own script averages over energy, so counts and shares are approximate.", "A shell's centre is the mean energy of the middle 80% of its filled states, over all its element's atoms, and its marks are the means around their 10% and 90% points. Its count includes its share of the bonds, so a formally empty shell has one too.", "Energies are from the Fermi level, and states are counted down to −17 eV. A shell may have gaps between its marks, so its centre is a mean and needn't be a level. Weight in a distant band can pull a mark far out, and the centre too.", "Densities of states are of both spins, and are converged to about 5%, except beside narrow peaks and in dips. Those at the Fermi level are averaged over about 0.1 eV, so beside a steep edge they take in its tail.", "The rest of the states lies in shells that aren't named, such as most elements' outer s, or in no orbital, as between the atoms. Most metals' empty p shells aren't projected on, so their neighbours' counts and shares take in part of that weight.", "The d shell of Sc is wide enough to take in part of the neighbours' states, so its weight in the filled states and at the Fermi level can be too high."], "caution": "The crystal's structure or ground state is in some doubt; see the notes after the results.", "values": {"filled_shells": {"Sc 3d": {"electrons_per_atom": 1.8, "centre_eV": -2.72, "lower_mark_eV": null, "upper_mark_eV": -0.2}, "Zr 4d": {"electrons_per_atom": 3.2, "centre_eV": -1.19, "lower_mark_eV": -3.5, "upper_mark_eV": -0.2}, "S 3p": {"electrons_per_atom": 4.8, "centre_eV": -5.0, "lower_mark_eV": -6.3, "upper_mark_eV": -3.6}}, "states_at_the_fermi_level_per_eV_per_atom": 0.79, "mean_states_per_eV_per_atom_in_ranges_from_the_fermi_level": {"−1.5 to 0 eV": 0.76, "−0.3 to 0 eV": 0.88, "0 to 0.3 eV": 0.6, "0 to 1.5 eV": 0.67}, "shares_at_the_fermi_level_percent": {"Zr 4d": 58, "Sc 3d": 31, "S 3p": 2, "the rest": 8}, "states_at_the_fermi_level_per_eV_per_atom_of_its_element": {"Sc 3d": 0.74, "Zr 4d": 1.38, "S 3p": 0.054}}, "structure": {"origin_choice": 2, "cell": {"a": 3.725, "c": 8.674}, "sites": [["Sc", "2c", 0.25, 0.25, 0.1756], ["Zr", "2c", 0.25, 0.25, 0.5702], ["S", "2c", 0.25, 0.25, 0.8701]], "relaxed_in": "r²SCAN", "starting_structure": "a calculated one from the Alexandria database"}, "ground_state": {"method": "r²SCAN", "program": "our DFT code", "energy_above_hull_meV_per_atom": 83, "magnetic_order": "ferromagnetic"}, "notes_on_the_results": {"notes": ["Part of Sc 3d lies far down, among the s bands, which pull its lower mark down to −8.4 eV, so that isn't given as a value.", "Within 1.5 eV of the Fermi level the density of states, per eV and atom and averaged over about 0.1 eV, is highest (0.98) at −0.80 eV. It stays above half of that from −2.08 to +0.23 eV, which reaches beyond those 1.5 eV. Within 1.5 eV of the Fermi level it is lowest (0.47) at +0.30 eV.", "The remaining notes are on the crystal's structure and ground state.", "DFT often gives a metal weak moments that the real one lacks, so this one's may not be real."]}, "run_times": {"this_property": ["Our DFT code, r²SCAN single point with density of states, 2 runs (6 atoms, 2,592-point k-mesh for the density of states, spin-polarised): 25 s (400 k-points) and 34 s (1,176 k-points) on 16 vCPUs (AMD EPYC)."]}}